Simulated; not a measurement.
{"formula": "GdMn4Al8", "space_group": "I4/mmm", "property": "surface energy and work function", "of": {"face": "(1 0 0)", "terminations": ["GdAl4, with Al at 1.39 Å beneath it as cut", "Al, with Al at 0.61 Å and 4 Mn at 0.82 Å beneath it as cut"]}, "method": {"name": "r²SCAN on a slab", "program": "dft", "known_error": "In our r²SCAN tests on four faces of Fe and Ni, work functions were 0.25 to 1.0 eV too low, and Fe's mean surface energy matched measurement; other magnets' are untested."}, "notes": ["The slab was started in the crystal's magnetic order, and no other was tried at the face.", "The surface stress is rough: in our test on one face of a metal, it went from 0.8 to 1.9 N/m with the mesh and the thickness.", "The moments are sizes, for each element's outermost atoms, however deep those lie. Each is within a sphere whose radius is about 0.4 of its atom's shortest bond, so a change in that bond at the face changes the value by that alone.", "The cut breaks 23.8 Al–Al (2.78 to 3.27 Å), 17.3 Mn–Al (2.58 to 2.70 Å), 8.7 Gd–Mn (3.39 Å) and 6.5 Gd–Al (3.03 to 3.29 Å) bonds per nm², for the two new faces together.", "The slab's two sides differ, so its energy and stress are their means, and any pair of numbers is in the order of the terminations.", "The slab is bare and stoichiometric. A learned potential (PET-OMat, with Tb for Gd) chose its cut and starting positions, from which r²SCAN relaxed it, with its middle held. A reconstruction may have been missed, and no other thickness was tried.", "The remaining notes are on the crystal's structure and ground state.", "r²SCAN can give a metal moments that are too large, or that the real one lacks, and can choose the wrong order."], "caution": "The crystal's structure or ground state is in some doubt; see the notes after the results.", "structure": {"cell": {"a": 8.843, "c": 5.224}, "sites": [["Gd", "2a", 0, 0, 0], ["Mn", "8f", 0.25, 0.25, 0.25], ["Al", "8i", 0.3428, 0, 0], ["Al", "8j", 0.2745, 0.5, 0]], "relaxed_in": "r²SCAN", "starting_structure": "a calculated one from the Open Quantum Materials Database", "slab": {"atoms": 39, "thickness_A": 13.3, "surface_cell": {"a": 5.22, "b": 8.84, "gamma": 90.0}}}, "values": {"mean_surface_energy_J_per_m2": 1.46, "work_function_eV": [4.19, 4.37], "mean_tensile_surface_stress_averaged_over_directions_N_per_m": 0.6, "outer_atoms_move_out_from_slab_middle_A": [{"Gd": -0.03, "Al": 0.0}, {"Al": 0.0}], "moment_within_spheres_of_topmost_atoms_μB": [{"Gd": 7.21, "Mn": 2.95}, {"Gd": 7.26, "Mn": 3.54}], "their_moment_within_spheres_in_the_crystal_μB": [{"Gd": 7.23, "Mn": 2.92}, {"Gd": 7.23, "Mn": 2.92}]}, "ground_state": {"method": "r²SCAN", "program": "dft", "energy_above_hull_meV_per_atom": 0, "magnetic_order": "ferrimagnetic", "kind_of_order_is_decided_in_this_method": false}, "notes_on_the_results": {"notes": ["The remaining notes are on the crystal's structure and ground state.", "The magnetic order is undecided, since the lowest states are too close to rank with confidence."]}, "run_times": {"this_property": ["The learned potential PET-OMat, first guess at the structure, which DFT may not use (13 atoms): 10 s on 4 vCPUs (AMD EPYC).", "The learned potential PET-OMat, screening and relaxations of candidate slabs, 3 runs (at most 96 atoms): from 53 s (1 face) to 3.8 min (12 faces) on 16 vCPUs (AMD EPYC), summing to 5.8 min.", "r²SCAN relaxation in a fixed cell, 6 runs (spin-polarised, cell with vacuum): from 57 s (26 atoms, 49 k-points, 4 steps) to 6.6 min (78 atoms, 18 k-points, 5 steps) on 16 vCPUs, summing to 14 min.", "r²SCAN single point, 11 runs (spin-polarised): from 35 s (13 atoms, 11×11×11 k-mesh) to 6.4 min (78 atoms, 32 k-points, cell with vacuum) on 16 vCPUs, summing to 22 min.", "Together these used 11 vCPU-hours.", "These runs were for 6 cuts of its faces together."]}}